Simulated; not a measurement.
{"material": "amorphous Si₉₅B₅ oxynitride with 80% N", "family": "silicate glasses and oxynitrides", "design": {"base": "Si", "second": "B", "second_percent": 5, "third": null, "third_percent": 0, "fourth": null, "fourth_percent": 0, "nitrogen": 80}, "nominal_atomic_percent": {"B": 2.07, "N": 46.81, "O": 11.7, "Si": 39.41}, "method": "One cell of this glass, which learned potentials quenched from the melt and DFT then relaxed. One cell's values scatter about the glass's. Springs kept the hot anions from pairing. So fast a quench leaves more disorder than a real glass has, and the composition may really crystallise or unmix. VASP then calculated the cells in r²SCAN+rVV10 at one k-point, without spin. A cell counts as relaxed if no force is over 0.15 eV/Å. A learned potential proposes how the ions follow a strain or a field, and directions in which it slides are pinned. That can leave one cell's modulus a fifth too high. The moduli are Voigt's averages, an upper bound. Neighbours are counted within 1.32 times the cation's usual distance to its three nearest anions, and their means are over the cations. The mean bond length averages each kind of bond's median. The formation energy is from the elements' crystals and molecules, whose runs had their own cutoff and k-meshes, with no correction. The electrons' responses are plain r²SCAN's. The spectrum is of independent electrons on a finer mesh, with the empty bands raised by HSE06's shift. Tauc's line is fitted where α is 30,000 to 200,000 per cm, and no gap is given where it ends well below the cells' lowest transitions. The index is at 633 nm, from ε∞ in a finite field, with that spectrum's dispersion.", "check_against_measurements": {"summary": "Against measurements on dense films and bulk glasses of oxides and oxynitrides, this method's mean error, and its root-mean-square error in a change, were: density 1% low and 5% (45 cases); Young's modulus 18% low and 21% (29 cases); index 1% high and 3% (34 cases); dielectric constant κ 3% low and 37% (76 cases); Tauc gap 13% low and 23% (31 cases, and 1 with no value). Over amorphous materials of all sorts, they were 1% high and 2% for 50 bond lengths, and 1% high and 13% for 53 coordination numbers. No formation energy or thermal conductivity was compared.", "properties": {"density": {"bar": "met", "least_change_taken_as_resolved": "12%"}, "Young's modulus": {"bar": "missed, with an error in a change of 21% (23% among films), against a bar of 11% and 64% for predicting no change", "least_change_taken_as_resolved": "26%"}, "refractive index": {"bar": "missed, with an error in a change of 4.1% among films, against a bar of 3.5% and 19% for predicting no change", "least_change_taken_as_resolved": "7%"}, "dielectric constant κ": {"bar": "missed, with an error in a change of 37% (45% among films), against a bar of 15% and 90% for predicting no change", "least_change_taken_as_resolved": "57%"}, "Tauc gap": {"bar": "missed, with an error in a change of 23%, against a bar of 9% and 39% for predicting no change", "least_change_taken_as_resolved": "26%"}, "mean bond length": {"bar": "missed, with an error in a change of 2.7% among films, against a bar of 2% and 22% for predicting no change", "least_change_taken_as_resolved": "4%"}, "mean coordination number": {"bar": "missed, with an error in a change of 13% (15% among films), against a bar of 10% and 69% for predicting no change", "least_change_taken_as_resolved": "17%"}}}, "caution": "Some of these results are doubtful; see the notes after them.", "atoms_in_the_cell": {"B": 2, "N": 46, "O": 12, "Si": 39}, "density_g_per_cm3": 2.969, "youngs_modulus_gpa": 227.255, "mean_coordination": 3.927, "mean_bond_length_angstrom": 1.713, "formation_energy_ev_per_atom": -1.349, "static_dielectric_constant": 7.924, "refractive_index": 1.96, "tauc_gap_ev": 4.506, "bulk_modulus_gpa": 162.637, "shear_modulus_gpa": 89.674, "electronic_dielectric_constant": 3.742, "hse06_gap_between_levels_at_gamma_ev": 4.249, "failures": [], "structure_from_the_learned_potential": {"cubic_cell_side_angstrom": 10.303, "positions_angstrom": {"B": [[5.514, 8.261, 3.569], [0.489, 9.595, 9.048]], "N": [[4.057, 9.375, 10.208], [5.139, 3.448, 1.794], [7.788, 3.004, 1.551], [7.972, 0.975, 7.35], [1.253, 5.974, 4.053], [9.954, 1.402, 2.326], [7.836, 8.638, 6.342], [1.292, 4.971, 8.737], [6.816, 7.838, 3.853], [4.947, 8.833, 7.648], [4.184, 1.03, 4.143], [5.839, 0.848, 1.75], [3.18, 5.65, 5.691], [4.52, 4.538, 8.041], [6.436, 6.086, 1.926], [9.949, 1.944, 5.238], [9.719, 3.908, 3.493], [7.881, 7.139, 10.018], [6.437, 4.892, 4.015], [9.42, 9.199, 8.771], [0.921, 2.771, 0.098], [2.582, 2.393, 2.097], [9.476, 8.974, 1.236], [8.021, 3.601, 6.156], [8.344, 6.207, 5.144], [3.1, 6.871, 8.779], [10.199, 2.712, 7.762], [9.153, 9.777, 4.002], [3.592, 5.159, 2.763], [7.101, 2.247, 3.923], [6.611, 2.633, 9.663], [9.108, 4.43, 9.912], [5.101, 3.606, 5.844], [1.507, 8.673, 9.36], [10.245, 6.788, 9.655], [1.754, 0.465, 4.078], [4.303, 8.71, 3.401], [0.118, 9.857, 6.368], [4.94, 1.457, 7.768], [5.274, 6.723, 9.743], [8.379, 5.979, 7.593], [0.984, 5.267, 1.497], [3.291, 4.887, 0.356], [1.153, 7.367, 6.976], [2.118, 3.317, 4.471], [0.43, 4.656, 6.136]], "O": [[2.588, 2.929, 7.213], [8.933, 1.636, 9.855], [2.529, 8.694, 5.265], [6.29, 8.588, 1.18], [5.883, 6.421, 6.445], [8.95, 6.309, 2.656], [2.504, 7.643, 1.348], [2.62, 10.231, 7.204], [6.477, 10.183, 4.504], [0.914, 0.577, 9.036], [1.77, 0.093, 1.176], [6.461, 0.02, 9.542]], "Si": [[1.211, 3.803, 7.546], [1.618, 9.016, 6.593], [6.652, 3.526, 5.033], [2.691, 4.946, 4.207], [5.86, 1.026, 3.543], [1.198, 1.653, 1.391], [9.248, 8.142, 10.149], [5.595, 9.889, 0.572], [7.465, 6.945, 6.463], [4.387, 8.014, 8.988], [3.248, 9.743, 4.213], [0.543, 4.514, 10.247], [4.162, 10.238, 7.652], [6.588, 1.284, 8.527], [7.669, 9.102, 4.679], [2.533, 6.036, 1.464], [8.661, 2.616, 2.933], [0.074, 1.899, 9.21], [1.379, 6.93, 8.702], [8.858, 9.672, 7.268], [8.795, 5.961, 9.223], [0.43, 3.397, 4.771], [4.735, 5.266, 6.456], [4.257, 3.004, 7.282], [0.159, 0.352, 4.853], [5.495, 4.921, 2.603], [6.464, 7.069, 0.579], [1.494, 6.213, 5.787], [2.731, 1.875, 3.76], [3.505, 3.71, 1.564], [7.508, 6.237, 3.526], [8.938, 2.238, 6.657], [8.918, 5.07, 6.252], [9.472, 10.06, 2.358], [2.445, 9.075, 0.433], [4.062, 5.57, 9.302], [10.294, 5.464, 2.904], [8.205, 3.053, 10.223], [6.249, 2.396, 1.095]]}}, "structure_relaxed_by_dft": {"cubic_cell_side_angstrom": 10.3, "positions_angstrom": {"B": [[5.505, 8.268, 3.557], [0.508, 9.595, 9.043]], "N": [[4.069, 9.356, 10.219], [5.142, 3.45, 1.794], [7.796, 2.993, 1.557], [7.964, 0.979, 7.352], [1.247, 5.971, 4.049], [9.957, 1.402, 2.321], [7.826, 8.639, 6.355], [1.288, 4.977, 8.717], [6.803, 7.844, 3.866], [4.966, 8.832, 7.645], [4.173, 1.026, 4.146], [5.839, 0.847, 1.761], [3.173, 5.656, 5.685], [4.519, 4.534, 8.038], [6.425, 6.1, 1.939], [9.926, 1.951, 5.222], [9.717, 3.913, 3.486], [7.891, 7.132, 10.038], [6.439, 4.886, 4.014], [9.431, 9.202, 8.782], [0.943, 2.775, 0.089], [2.588, 2.387, 2.096], [9.512, 8.956, 1.252], [8.012, 3.6, 6.155], [8.327, 6.209, 5.149], [3.103, 6.871, 8.779], [10.198, 2.709, 7.752], [9.127, 9.784, 4.003], [3.593, 5.155, 2.759], [7.093, 2.245, 3.927], [6.617, 2.629, 9.664], [9.108, 4.421, 9.904], [5.09, 3.606, 5.838], [1.512, 8.664, 9.363], [10.249, 6.777, 9.653], [1.741, 0.466, 4.08], [4.296, 8.721, 3.371], [0.103, 9.854, 6.364], [4.938, 1.458, 7.765], [5.281, 6.721, 9.743], [8.373, 5.98, 7.597], [0.978, 5.263, 1.499], [3.279, 4.882, 0.351], [1.144, 7.365, 6.966], [2.114, 3.318, 4.465], [0.412, 4.655, 6.128]], "O": [[2.586, 2.922, 7.212], [8.955, 1.63, 9.856], [2.493, 8.672, 5.229], [6.308, 8.591, 1.185], [5.869, 6.424, 6.444], [8.937, 6.313, 2.663], [2.499, 7.633, 1.353], [2.632, 10.206, 7.166], [6.456, 10.187, 4.534], [0.938, 0.581, 9.013], [1.789, 0.09, 1.176], [6.466, 0.024, 9.55]], "Si": [[1.207, 3.802, 7.53], [1.599, 9.007, 6.569], [6.645, 3.524, 5.037], [2.691, 4.945, 4.202], [5.848, 1.027, 3.554], [1.205, 1.648, 1.385], [9.259, 8.137, 10.156], [5.595, 9.886, 0.585], [7.453, 6.948, 6.47], [4.394, 8.02, 8.983], [3.235, 9.733, 4.198], [0.55, 4.516, 10.236], [4.178, 10.231, 7.602], [6.586, 1.283, 8.527], [7.652, 9.106, 4.693], [2.527, 6.025, 1.467], [8.66, 2.611, 2.948], [0.096, 1.901, 9.199], [1.382, 6.922, 8.69], [8.854, 9.674, 7.28], [8.793, 5.955, 9.227], [0.426, 3.401, 4.763], [4.723, 5.267, 6.454], [4.255, 3.002, 7.276], [0.145, 0.359, 4.85], [5.497, 4.922, 2.606], [6.465, 7.074, 0.585], [1.486, 6.213, 5.78], [2.723, 1.87, 3.761], [3.505, 3.702, 1.559], [7.494, 6.247, 3.529], [8.933, 2.238, 6.656], [8.906, 5.07, 6.252], [9.463, 10.059, 2.358], [2.454, 9.064, 0.431], [4.068, 5.57, 9.304], [10.282, 5.466, 2.898], [8.212, 3.042, 10.225], [6.256, 2.394, 1.105]]}}, "notes_on_the_results": {"known_limit": "Over the 6 cells of amorphous Si₉₅B₅ oxynitride with 80% N, 2 of the 12 B atoms have only two neighbours. The learned potential's fast quench often leaves such atoms, so boron's coordination here, and the properties that depend on it, needn't be a real glass's."}, "run_times": ["melt and quench on the learned potential PET-MAD-S 1.6 (with VASP's single points, to correct its pressure), 6 runs (99 to 101 atoms): 3,692 to 7,704 s each on 4 vCPUs (Intel Xeon).", "r²SCAN+rVV10 relaxation in VASP, 6 runs (99 to 101 atoms): 167 to 698 s each on 16 vCPUs (AMD EPYC, Intel Xeon).", "r²SCAN response to a field in VASP, 4 runs (99 to 101 atoms): 848 to 952 s each on 16 vCPUs (AMD EPYC).", "r²SCAN+rVV10 force constants in VASP, 4 runs (99 to 101 atoms): 463 to 777 s each on 16 vCPUs (AMD EPYC, Intel Xeon).", "r²SCAN+rVV10 elastic constants in VASP, 6 runs (99 to 101 atoms): 443 to 1,019 s each on 16 vCPUs (AMD EPYC, Intel Xeon).", "HSE06 levels in VASP, 4 runs (99 to 101 atoms): 110 to 166 s each on 16 vCPUs (AMD EPYC).", "r²SCAN optical spectrum in VASP, 4 runs (99 to 101 atoms): 214 to 507 s each on 16 vCPUs (AMD EPYC, Intel Xeon)."]}